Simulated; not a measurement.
{"formula": "Fe3ZnSb8", "space_group": "P2/m", "property": "electric field gradients and quadrupole couplings", "method": {"name": "r²SCAN", "program": "dft", "known_error": "In our tests on 74 crystals, none a known magnet or with a U, 83 quadrupole couplings lay typically 10% from the measured ones, but small ones can be far off, and in four salts with nearly degenerate d orbitals Fe's Mössbauer splittings were mostly 1.6 to 3 times too large."}, "notes": ["The gradients are for atoms at rest. Vzz is the tensor's principal value of largest size. A coupling is the size of eQVzz/h, for the isotope's tabulated quadrupole moment Q (Stone, IAEA, INDC(NDS)-0833, 2021). A site's number counts its element's sites in the structure's order.", "Spin–orbit coupling is left out, which can move the gradients at and beside Sb. In our tests it moved some heavy elements' by next to nothing, and Bi's in Bi₂Se₃ by over half.", "The gradients are those of the magnetic state, whose order, uneven filling of the orbitals or slight distortion can give a site a gradient or an asymmetry that the structure's symmetry forbids. Where it makes a site's atoms differ, the largest is given. An NQR line leaves out the hyperfine field of that order, which would split it.", "The remaining notes are on the crystal's structure and ground state.", "r²SCAN puts the magnetic metals Cr, Fe and Co too low in energy beside many of their compounds, so one that has been made can seem unstable, most of all where that element is among its competing phases.", "r²SCAN can give a metal moments that are too large, or that the real one lacks, and can choose the wrong order."], "caution": "Some of these results are doubtful; see the notes after them.", "structure": {"cell": {"a": 5.786, "b": 3.441, "c": 13.227, "beta": 90.33}, "sites": [["Fe", "1a", 0, 0, 0], ["Fe", "2n", 0.4904, 0.5, 0.7547], ["Zn", "1c", 0, 0, 0.5], ["Sb", "2m", 0.1946, 0, 0.6918], ["Sb", "2m", 0.2079, 0, 0.1776], ["Sb", "2n", 0.3018, 0.5, 0.9302], ["Sb", "2n", 0.3335, 0.5, 0.4208]], "relaxed_in": "r²SCAN", "starting_structure": "a calculated one, made by putting other elements into a structure from the Materials Project or the Crystallography Open Database and relaxing it with the learned potential PET-OMat"}, "values": {"sites": {"Fe1": {"Vzz_1e21_V_per_m2": 4.2, "asymmetry": 0.06}, "Fe2": {"Vzz_1e21_V_per_m2": -5.75, "asymmetry": 0.8}, "Zn": {"Vzz_1e21_V_per_m2": 3.24, "asymmetry": 0.34, "isotope": "67Zn", "quadrupole_coupling_size_MHz": 9.57, "highest_NQR_line_MHz": 2.81}, "Sb1": {"Vzz_1e21_V_per_m2": -15.9, "asymmetry": 0.4, "Vzz_axis": "at 44° to its shortest bond (to Fe)", "isotope": "121Sb", "quadrupole_coupling_size_MHz": 209, "highest_NQR_line_MHz": 61.0}, "Sb2": {"Vzz_1e21_V_per_m2": -20.2, "asymmetry": 0.19, "Vzz_axis": "at 44° to its shortest bond (to Fe)", "isotope": "121Sb", "quadrupole_coupling_size_MHz": 265, "highest_NQR_line_MHz": 78.9}, "Sb3": {"Vzz_1e21_V_per_m2": -21.2, "asymmetry": 0.11, "Vzz_axis": "at 14° to its shortest bond (to Fe)", "isotope": "121Sb", "quadrupole_coupling_size_MHz": 278, "highest_NQR_line_MHz": 83.2}, "Sb4": {"Vzz_1e21_V_per_m2": -24.0, "asymmetry": 0.47, "Vzz_axis": "towards a neighbouring Fe", "isotope": "121Sb", "quadrupole_coupling_size_MHz": 315, "highest_NQR_line_MHz": 91.1}}}, "ground_state": {"method": "r²SCAN", "program": "dft", "energy_above_hull_meV_per_atom": 114, "magnetic_order": "ferrimagnetic"}, "notes_on_the_results": {"notes": ["By Löwdin's projections, Sb2's p orbital along the axis of Vzz holds 1.27 electrons, and the two across it 1.06 each on average; Sb3's p orbital along the axis of Vzz holds 1.26 electrons, and the two across it 1.07 each on average; Sb4's p orbital along the axis of Vzz holds 1.33 electrons, and the two across it 1.09 each on average. These counts move charge from anions to cations, so they compare only between sites with like neighbours, and to about 0.03 electron. In our tests such counts followed large changes of a gradient, but not always those of about 10%.", "At Fe1, Fe2 and Zn, a coarser mesh of k-points may change the gradient by up to a quarter, or by 0.04 × 10²¹ V/m² where it is small.", "Where the asymmetry is near 1, Vzz's sign and axis say little.", "The remaining notes are on the crystal's structure and ground state.", "Spin–orbit coupling takes the ground state's density of states at the Fermi level from 0.33 to 0.26 per eV per atom."]}, "run_times": {"this_property": ["r²SCAN single point with electric field gradients, 2 runs (12 atoms, spin-polarised): 84 s (336 k-points) and 3.3 min (720 k-points) on 16 vCPUs.", "r²SCAN single point (12 atoms, 336 k-points, spin-polarised): 66 s on 16 vCPUs (AMD EPYC).", "Together these used 93 vCPU-minutes."]}}